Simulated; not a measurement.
{"formula": "UV3O10", "space_group": "P-1", "property": "surface energy and band edges", "of": {"face": "(1 0 0)", "termination": "2 O, with O at 0.77 Å beneath it as cut"}, "method": {"name": "r²SCAN+U (U = 1 eV on uranium and 1 eV on V) on a slab, with HSE06 for the band edges that are marked so", "program": "dft", "known_error": "Magnets with a gap are untested, and on ten faces of other crystals ionisation energies were on average 0.8 eV too low in r²SCAN and 0.4 eV off in HSE06, and up to 1.7 and 1.1 too low. No slab in those tests had a U."}, "notes": ["The slab was started in the crystal's magnetic order, and no other was tried at the face.", "The band edges are the crystal's own, and leave out the face's states in the gap.", "The moments are sizes, for each element's outermost atoms, however deep those lie. Each is within a sphere whose radius is about 0.4 of its atom's shortest bond, so a change in that bond at the face changes the value by that alone.", "The cut breaks 7.1 V–O (1.81 to 1.89 Å) and 3.5 U–O (2.52 Å) bonds per nm², for the two new faces together.", "The slab is bare and stoichiometric. A learned potential (PET-OMat) chose its cut and starting positions, from which r²SCAN+U relaxed it, with its middle held. A reconstruction may have been missed.", "The remaining notes are on the crystal's structure and ground state.", "r²SCAN+U can choose the wrong magnetic order, or give one to a crystal that really has none.", "A U can give moments to a compound with one d electron that really has none, as it does the metal SrVO₃, and VO₂, whose ions really pair.", "With a U, an order of the d orbitals can distort a crystal far more than it really does."], "caution": "Some of these results are doubtful; see the notes after them.", "values": {"surface_energy_J_per_m2": 0.73, "ionisation_energy_eV": 6.27, "electron_affinity_eV": 5.32, "ionisation_energy_hse06_eV": 7.29, "electron_affinity_hse06_eV": 5.0, "gap_at_face_eV": 0.69, "filled_surface_states_above_valence_top_eV": 0.26, "tensile_surface_stress_averaged_over_directions_N_per_m": 2.7, "outer_atoms_move_out_from_slab_middle_A": {"O": -0.05}, "moment_within_spheres_of_topmost_atoms_μB": {"V": {"least": 0, "greatest": 0.66}}, "their_moment_within_spheres_in_the_crystal_μB": {"V": {"least": 0.01, "greatest": 0.7}}}, "structure": {"cell": {"a": 6.908, "b": 6.949, "c": 8.864, "alpha": 67.01, "beta": 79.17, "gamma": 60.44}, "sites": [["U", "2i", 0.2491, 0.3811, 0.2495], ["V", "2i", 0.2419, 0.1099, 0.8069], ["V", "2i", 0.2531, 0.6631, 0.6957], ["V", "2i", 0.2537, 0.8789, 0.2571], ["O", "2i", 0.0368, 0.1905, 0.2484], ["O", "2i", 0.0436, 0.7959, 0.2387], ["O", "2i", 0.1728, 0.4071, 0.755], ["O", "2i", 0.2413, 0.7628, 0.4929], ["O", "2i", 0.242, 0.2756, 0.4668], ["O", "2i", 0.2568, 0.9974, 0.0057], ["O", "2i", 0.2576, 0.4854, 0.0326], ["O", "2i", 0.3311, 0.8405, 0.7431], ["O", "2i", 0.4558, 0.9708, 0.2484], ["O", "2i", 0.4622, 0.5676, 0.2594]], "relaxed_in": "r²SCAN+U (U = 1 eV on uranium and 1 eV on V)", "starting_structure": "a calculated one from the Materials Project", "slab": {"atoms": 168, "thickness_A": 18.0, "surface_cell": {"a": 8.87, "b": 13.23, "gamma": 75.1}}}, "ground_state": {"method": "r²SCAN+U", "program": "dft", "energy_above_hull_meV_per_atom": 0, "magnetic_order": "antiferromagnetic"}, "notes_on_the_results": {"notes": ["The slab's own levels were read only on its energy's coarse mesh, so its states may reach further into the gap.", "The band edges in HSE06 rest on its gap for the crystal, of 2.29 eV. Spin–orbit coupling, which is left out, may narrow this gap, as it does those of UO₃'s forms by 0.4 to 1.0 eV (Wei et al., 2025). Without it, HSE06's gaps for four of those are 0.3 to 1.3 eV wider than the measured ones.", "In HSE06 the crystal and the slab may have their open shells in different states, so its band edges are less sure.", "In the slab's middle, the orbitals that have a U started from the crystal's own filling. Near its faces they went on from a thinner slab's, which had started from that too. The free atoms were slightly shaken. Some or all of the outer V ions ended in another filling than the crystal's. The outer ions' other fillings weren't searched, and one may lie lower.", "The values leave out spin–orbit coupling, which takes the crystal's gap from 0.95 to 0.94 eV, and can move both band edges.", "The remaining notes are on the crystal's structure and ground state.", "The crystal's relaxation began in space group Fddd with 28 atoms in the primitive cell, and didn't keep that symmetry."]}, "run_times": {"this_property": ["The learned potential PET-OMat, first guess at the structure, which DFT may not use (56 atoms): 14 s on 4 vCPUs (Intel Xeon).", "The learned potential PET-OMat, screening and relaxations of candidate slabs, 6 runs: from 9 s (at most 96 atoms) to 16 min (at most 200 atoms, 12 faces) on 16 vCPUs (Intel Xeon), summing to 28 min.", "r²SCAN+U relaxation in a fixed cell, 6 runs (spin-polarised, cell with vacuum): from 48 min (112 atoms, 6 k-points, 10 steps) to 6.0 h (168 atoms, 6 k-points, 13 steps) on 32 vCPUs, summing to 20 h.", "r²SCAN+U relaxation in a fixed cell, 3 runs (56 atoms, spin-polarised): from 2.2 h (72 k-points, 11 steps) to 3.7 h (72 k-points, 13 steps) on 16 vCPUs (Intel Xeon), summing to 8.7 h.", "r²SCAN+U single point, 5 runs (spin-polarised): from 3.1 min (56 atoms, 75 k-points) to 25 min (112 atoms, 4 k-points, cell with vacuum) on 16 vCPUs, summing to 51 min.", "r²SCAN+U single point, 6 runs (spin-polarised, cell with vacuum): from 11 min (112 atoms, 12 k-points) to 46 min (168 atoms, 12 k-points) on 32 vCPUs, summing to 2.8 h.", "r²SCAN+U single point with band energies, out of memory, 2 runs (168 atoms, bands at 17 k-points, spin-polarised, cell with vacuum): 40 min (15 k-points) and 51 min (12 k-points) on 32 vCPUs (Intel Xeon).", "HSE06 single point with band energies (56 atoms, 12 k-points, bands at 10 k-points, spin-polarised): 49 min on 32 vCPUs (Intel Xeon).", "r²SCAN+U single point with band energies, 2 runs (56 atoms, bands at 1 k-point, spin-polarised): 1.7 min (12 k-points) and 3.7 min (32 k-points) on 16 vCPUs (Intel Xeon).", "HSE06 single point, 2 runs (112 atoms, spin-polarised, cell with vacuum): 4.0 h (4 k-points) and 5.8 h (6 k-points) on 32 vCPUs (Intel Xeon).", "r²SCAN+U relaxation in a fixed cell, with its SCF unconverged (112 atoms, 6 k-points, spin-polarised, cell with vacuum, 2 steps): 79 min on 32 vCPUs (Intel Xeon).", "r²SCAN+U relaxation in a fixed cell, out of memory (112 atoms, 6 k-points, spin-polarised, cell with vacuum): 11 s on 32 vCPUs (Intel Xeon).", "Together these used 1337 vCPU-hours.", "These runs were for 4 cuts of its faces together."]}}